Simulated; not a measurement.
{"material": "amorphous Ga₀.₈Si₀.₂O₁.₁₆N₀.₂₉ on GaN", "family": "amorphous insulators on GaN and silicon carbide", "design": {"channel": "GaN", "host": "Ga", "guest": "Si", "share": 0.2, "nitrogen": 0.2}, "what": "one periodic stack of amorphous Ga₀.₈Si₀.₂O₁.₁₆N₀.₂₉ and GaN(0001), with two interfaces", "formula": "Ga164H18N138O70Si11", "method": "Quenched from the melt with the learned potential PET-MAD, and partly relaxed in r²SCAN with the channel's inner planes held. The barriers use this stack's line-up, HSE06 edges for the channel, and dielectric-dependent PBE0 edges for the vibrating glass. The channel is two mirrored halves, whose backs are capped with hydrogen and face each other across a gap.", "check_against_measurements": {"summary": "Barriers for holes were compared with 18 photoemission values from three groups, mostly of simple oxides on GaN. A change of insulator within one group's values was 0.63 eV off, against 1.03 eV for predicting no change, but among the metal oxides alone it was hardly better than predicting no change. Barriers for electrons failed the same check (1.6 eV off, no better than no change), and oxynitrides, the interface's own dipole and the other properties are unchecked.", "properties": {"barrier for holes": {"bar": "missed, with an error in a change of 0.63 eV, where 0.5 was allowed and predicting no change gives 1.03", "least_change_taken_as_resolved": "0.65 eV"}}, "failed": {"barrier for electrons": "an error in a change of 1.63 eV, against a bar of 0.50 and 1.60 for predicting no change"}}, "known_limit": "Against 12 measured cases on GaN and SiC, ten of this method's conduction edges were within about 0.8 eV, as often high as low. MgO's was about 3 eV too low, and that of an oxide of Al and Ti 1.5 eV too high. So a change in the barrier for electrons between insulators was no better than predicting none.", "caveats": ["By our own rule, a cell is partly crystallised if its cations' strongest Bragg peak is over half a perfect crystal's. Glassy ones have 0.15 to 0.4 of it, and some lie between.", "The hybrid's gaps of these glasses can miss those of real films by about 2 eV either way. Silica's is 9.9 eV against a measured 8.9 (Afanas'ev and Stesmans, 2000), and MgO's barriers on GaN are 2.3 eV for holes and 0.1 for electrons, against a measured 1.2 and 2.8 (Supardan and colleagues, 2019)."], "against_photoemission": "This very pair wasn't compared. In the check's Ga₂O₃ on GaN, the insulator's conduction edge over the channel's valence edge is 0.38 eV below one group's measured value, and the barrier for holes is within 0.1 eV of one group's measured value. Nitrogen moves the valence edge, and this design may miss by another amount.", "quench_ps": 14.1, "partly_crystallised": false, "strongest_bragg_peak_of_the_cations": 0.267, "barriers_ev": {"electrons": 0.803, "holes": 0.385}, "r2scan_gap_at_one_k_point_ev": 1.357, "largest_force_left_ev_angstrom": 0.064, "structure_from_learned_potential": {"lattice_angstrom": [[9.567, 5.524, 0.0], [-9.567, 5.524, 0.0], [0.0, 0.0, 47.924]], "sites_fractional": [["Ga", 0.9951, 0.4968, 0.5854], ["Ga", 0.1677, 0.8447, 0.5846], ["Ga", 0.0025, 0.0041, 0.5853], ["Ga", 0.1662, 0.3337, 0.5864], ["Ga", 0.3301, 0.6664, 0.5856], ["Ga", 0.3395, 0.1756, 0.5835], ["Ga", 0.5046, 0.5043, 0.5848], ["Ga", 0.6674, 0.8337, 0.5842], ["Ga", 0.4957, 0.9999, 0.5857], ["Ga", 0.6688, 0.3334, 0.5843], ["Ga", 0.8315, 0.6678, 0.5875], ["Ga", 0.8352, 0.1645, 0.5843], ["N", 0.163, 0.6702, 0.5741], ["N", 0.3352, 0.0053, 0.5707], ["N", 0.1665, 0.1696, 0.5719], ["N", 0.3319, 0.5003, 0.5723], ["N", 0.4973, 0.8318, 0.5724], ["N", 0.5077, 0.34, 0.5712], ["N", 0.6693, 0.6699, 0.5712], ["N", 0.836, 0.0, 0.571], ["N", 0.665, 0.1648, 0.5718], ["N", 0.8337, 0.5029, 0.5723], ["N", 0.9982, 0.835, 0.5724], ["N", 0.002, 0.3354, 0.5719], ["Ga", 0.1661, 0.6671, 0.5318], ["Ga", 0.3341, 0.0008, 0.5307], ["Ga", 0.1661, 0.167, 0.5313], ["Ga", 0.333, 0.4997, 0.5316], ["Ga", 0.4998, 0.8331, 0.5315], ["Ga", 0.5014, 0.3345, 0.5308], ["Ga", 0.6674, 0.6671, 0.5312], ["Ga", 0.834, 1.0, 0.5309], ["Ga", 0.6661, 0.1662, 0.5313], ["Ga", 0.8333, 0.501, 0.5315], ["Ga", 0.999, 0.8332, 0.5316], ["Ga", 0.0007, 0.3335, 0.5313], ["N", 0.0, 0.5, 0.5179], ["N", 0.1667, 0.8333, 0.5179], ["N", 0.0, 0.0, 0.5179], ["N", 0.1667, 0.3333, 0.5179], ["N", 0.3333, 0.6667, 0.5179], ["N", 0.3333, 0.1667, 0.5179], ["N", 0.5, 0.5, 0.5179], ["N", 0.6667, 0.8333, 0.5179], ["N", 0.5, 0.0, 0.5179], ["N", 0.6667, 0.3333, 0.5179], ["N", 0.8333, 0.6667, 0.5179], ["N", 0.8333, 0.1667, 0.5179], ["Ga", 0.0, 0.5, 0.4771], ["Ga", 0.1667, 0.8333, 0.4771], ["Ga", 0.0, 0.0, 0.4771], ["Ga", 0.1667, 0.3333, 0.4771], ["Ga", 0.3333, 0.6667, 0.4771], ["Ga", 0.3333, 0.1667, 0.4771], ["Ga", 0.5, 0.5, 0.4771], ["Ga", 0.6667, 0.8333, 0.4771], ["Ga", 0.5, 0.0, 0.4771], ["Ga", 0.6667, 0.3333, 0.4771], ["Ga", 0.8333, 0.6667, 0.4771], ["Ga", 0.8333, 0.1667, 0.4771], ["N", 0.1667, 0.6667, 0.4637], ["N", 0.3333, 1.0, 0.4637], ["N", 0.1667, 0.1667, 0.4637], ["N", 0.3333, 0.5, 0.4637], ["N", 0.5, 0.8333, 0.4637], ["N", 0.5, 0.3333, 0.4637], ["N", 0.6667, 0.6667, 0.4637], ["N", 0.8333, 1.0, 0.4637], ["N", 0.6667, 0.1667, 0.4637], ["N", 0.8333, 0.5, 0.4637], ["N", 0.0, 0.8333, 0.4637], ["N", 1.0, 0.3333, 0.4637], ["Ga", 0.1667, 0.6667, 0.4229], ["Ga", 0.3333, 1.0, 0.4229], ["Ga", 0.1667, 0.1667, 0.4229], ["Ga", 0.3333, 0.5, 0.4229], ["Ga", 0.5, 0.8333, 0.4229], ["Ga", 0.5, 0.3333, 0.4229], ["Ga", 0.6667, 0.6667, 0.4229], ["Ga", 0.8333, 1.0, 0.4229], ["Ga", 0.6667, 0.1667, 0.4229], ["Ga", 0.8333, 0.5, 0.4229], ["Ga", 0.0, 0.8333, 0.4229], ["Ga", 1.0, 0.3333, 0.4229], ["N", 0.0, 0.5, 0.4095], ["N", 0.1667, 0.8333, 0.4095], ["N", 0.0, 0.0, 0.4095], ["N", 0.1667, 0.3333, 0.4095], ["N", 0.3333, 0.6667, 0.4095], ["N", 0.3333, 0.1667, 0.4095], ["N", 0.5, 0.5, 0.4095], ["N", 0.6667, 0.8333, 0.4095], ["N", 0.5, 0.0, 0.4095], ["N", 0.6667, 0.3333, 0.4095], ["N", 0.8333, 0.6667, 0.4095], ["N", 0.8333, 0.1667, 0.4095], ["Ga", 0.0, 0.5, 0.3687], ["Ga", 0.1667, 0.8333, 0.3687], ["Ga", 0.0, 0.0, 0.3687], ["Ga", 0.1667, 0.3333, 0.3687], ["Ga", 0.3333, 0.6667, 0.3687], ["Ga", 0.3333, 0.1667, 0.3687], ["Ga", 0.5, 0.5, 0.3687], ["Ga", 0.6667, 0.8333, 0.3687], ["Ga", 0.5, 0.0, 0.3687], ["Ga", 0.6667, 0.3333, 0.3687], ["Ga", 0.8333, 0.6667, 0.3687], ["Ga", 0.8333, 0.1667, 0.3687], ["N", 0.1667, 0.6667, 0.3553], ["N", 0.3333, 1.0, 0.3553], ["N", 0.1667, 0.1667, 0.3553], ["N", 0.3333, 0.5, 0.3553], ["N", 0.5, 0.8333, 0.3553], ["N", 0.5, 0.3333, 0.3553], ["N", 0.6667, 0.6667, 0.3553], ["N", 0.8333, 1.0, 0.3553], ["N", 0.6667, 0.1667, 0.3553], ["N", 0.8333, 0.5, 0.3553], ["N", 0.0, 0.8333, 0.3553], ["N", 1.0, 0.3333, 0.3553], ["H", 0.3333, 1.0, 0.334], ["H", 0.1667, 0.1667, 0.334], ["H", 0.3333, 0.5, 0.334], ["H", 0.5, 0.8333, 0.334], ["H", 0.6667, 0.6667, 0.334], ["H", 0.6667, 0.1667, 0.334], ["H", 0.8333, 0.5, 0.334], ["H", 0.0, 0.8333, 0.334], ["H", 1.0, 0.3333, 0.334], ["Ga", 0.0014, 0.4984, 0.0004], ["Ga", 0.1668, 0.8321, 0.9993], ["Ga", 0.0044, 0.996, 0.9977], ["Ga", 0.1644, 0.3261, 0.9995], ["Ga", 0.3227, 0.6595, 0.9965], ["Ga", 0.3376, 0.1627, 0.0022], ["Ga", 0.5042, 0.4959, 0.0017], ["Ga", 0.6583, 0.8211, 0.0003], ["Ga", 0.5003, 0.9963, 0.0033], ["Ga", 0.6725, 0.3297, 0.0029], ["Ga", 0.8395, 0.6707, 0.9996], ["Ga", 0.8337, 0.1618, 0.004], ["N", 0.1661, 0.665, 0.0137], ["N", 0.3353, 0.996, 0.0148], ["N", 0.1682, 0.1625, 0.0137], ["N", 0.3337, 0.496, 0.0113], ["N", 0.4948, 0.8245, 0.0123], ["N", 0.505, 0.3309, 0.0144], ["N", 0.6672, 0.6634, 0.0141], ["N", 0.8305, 0.9896, 0.0118], ["N", 0.6679, 0.1622, 0.0156], ["N", 0.8351, 0.5004, 0.0131], ["N", 0.0028, 0.8341, 0.0141], ["N", 0.0007, 0.3298, 0.014], ["Ga", 0.1673, 0.6673, 0.0538], ["Ga", 0.3324, 0.9988, 0.0549], ["Ga", 0.1662, 0.1658, 0.0541], ["Ga", 0.333, 0.4999, 0.0533], ["Ga", 0.4987, 0.8309, 0.0539], ["Ga", 0.5003, 0.333, 0.055], ["Ga", 0.6675, 0.6665, 0.0546], ["Ga", 0.8337, 0.9974, 0.0539], ["Ga", 0.6665, 0.1662, 0.0558], ["Ga", 0.8345, 0.5013, 0.0542], ["Ga", 0.001, 0.834, 0.054], ["Ga", 0.0012, 0.334, 0.0546], ["N", 0.0, 0.5, 0.0675], ["N", 0.1667, 0.8333, 0.0675], ["N", 0.0, 0.0, 0.0675], ["N", 0.1667, 0.3333, 0.0675], ["N", 0.3333, 0.6667, 0.0675], ["N", 0.3333, 0.1667, 0.0675], ["N", 0.5, 0.5, 0.0675], ["N", 0.6667, 0.8333, 0.0675], ["N", 0.5, 0.0, 0.0675], ["N", 0.6667, 0.3333, 0.0675], ["N", 0.8333, 0.6667, 0.0675], ["N", 0.8333, 0.1667, 0.0675], ["Ga", 0.0, 0.5, 0.1084], ["Ga", 0.1667, 0.8333, 0.1084], ["Ga", 0.0, 0.0, 0.1084], ["Ga", 0.1667, 0.3333, 0.1084], ["Ga", 0.3333, 0.6667, 0.1084], ["Ga", 0.3333, 0.1667, 0.1084], ["Ga", 0.5, 0.5, 0.1084], ["Ga", 0.6667, 0.8333, 0.1084], ["Ga", 0.5, 0.0, 0.1084], ["Ga", 0.6667, 0.3333, 0.1084], ["Ga", 0.8333, 0.6667, 0.1084], ["Ga", 0.8333, 0.1667, 0.1084], ["N", 0.1667, 0.6667, 0.1217], ["N", 0.3333, 1.0, 0.1217], ["N", 0.1667, 0.1667, 0.1217], ["N", 0.3333, 0.5, 0.1217], ["N", 0.5, 0.8333, 0.1217], ["N", 0.5, 0.3333, 0.1217], ["N", 0.6667, 0.6667, 0.1217], ["N", 0.8333, 1.0, 0.1217], ["N", 0.6667, 0.1667, 0.1217], ["N", 0.8333, 0.5, 0.1217], ["N", 0.0, 0.8333, 0.1217], ["N", 1.0, 0.3333, 0.1217], ["Ga", 0.1667, 0.6667, 0.1626], ["Ga", 0.3333, 1.0, 0.1626], ["Ga", 0.1667, 0.1667, 0.1626], ["Ga", 0.3333, 0.5, 0.1626], ["Ga", 0.5, 0.8333, 0.1626], ["Ga", 0.5, 0.3333, 0.1626], ["Ga", 0.6667, 0.6667, 0.1626], ["Ga", 0.8333, 1.0, 0.1626], ["Ga", 0.6667, 0.1667, 0.1626], ["Ga", 0.8333, 0.5, 0.1626], ["Ga", 0.0, 0.8333, 0.1626], ["Ga", 1.0, 0.3333, 0.1626], ["N", 0.0, 0.5, 0.1759], ["N", 0.1667, 0.8333, 0.1759], ["N", 0.0, 0.0, 0.1759], ["N", 0.1667, 0.3333, 0.1759], ["N", 0.3333, 0.6667, 0.1759], ["N", 0.3333, 0.1667, 0.1759], ["N", 0.5, 0.5, 0.1759], ["N", 0.6667, 0.8333, 0.1759], ["N", 0.5, 0.0, 0.1759], ["N", 0.6667, 0.3333, 0.1759], ["N", 0.8333, 0.6667, 0.1759], ["N", 0.8333, 0.1667, 0.1759], ["Ga", 0.0, 0.5, 0.2168], ["Ga", 0.1667, 0.8333, 0.2168], ["Ga", 0.0, 0.0, 0.2168], ["Ga", 0.1667, 0.3333, 0.2168], ["Ga", 0.3333, 0.6667, 0.2168], ["Ga", 0.3333, 0.1667, 0.2168], ["Ga", 0.5, 0.5, 0.2168], ["Ga", 0.6667, 0.8333, 0.2168], ["Ga", 0.5, 0.0, 0.2168], ["Ga", 0.6667, 0.3333, 0.2168], ["Ga", 0.8333, 0.6667, 0.2168], ["Ga", 0.8333, 0.1667, 0.2168], ["N", 0.1667, 0.6667, 0.2301], ["N", 0.3333, 1.0, 0.2301], ["N", 0.1667, 0.1667, 0.2301], ["N", 0.3333, 0.5, 0.2301], ["N", 0.5, 0.8333, 0.2301], ["N", 0.5, 0.3333, 0.2301], ["N", 0.6667, 0.6667, 0.2301], ["N", 0.8333, 1.0, 0.2301], ["N", 0.6667, 0.1667, 0.2301], ["N", 0.8333, 0.5, 0.2301], ["N", 0.0, 0.8333, 0.2301], ["N", 1.0, 0.3333, 0.2301], ["H", 0.3333, 1.0, 0.2514], ["H", 0.1667, 0.1667, 0.2514], ["H", 0.3333, 0.5, 0.2514], ["H", 0.5, 0.8333, 0.2514], ["H", 0.6667, 0.6667, 0.2514], ["H", 0.6667, 0.1667, 0.2514], ["H", 0.8333, 0.5, 0.2514], ["H", 0.0, 0.8333, 0.2514], ["H", 1.0, 0.3333, 0.2514], ["O", 0.9301, 0.1486, 0.9085], ["Ga", 0.7576, 0.5341, 0.6507], ["Ga", 0.8846, 0.6431, 0.8396], ["Ga", 0.2011, 0.0868, 0.6401], ["O", 0.5875, 0.7355, 0.9592], ["O", 0.4214, 0.9602, 0.7128], ["O", 0.1023, 0.516, 0.8193], ["Ga", 0.2705, 0.0917, 0.7833], ["Ga", 0.385, 0.7423, 0.7853], ["O", 0.1275, 0.194, 0.7331], ["O", 0.2543, 0.7703, 0.7651], ["O", 0.8049, 0.1456, 0.9645], ["O", 0.968, 0.4603, 0.6255], ["O", 0.9118, 0.5836, 0.6745], ["Ga", 0.7729, 0.0803, 0.8104], ["Ga", 0.2653, 0.3982, 0.9056], ["Ga", 0.3142, 0.049, 0.7048], ["N", 0.0197, 0.0175, 0.9568], ["O", 0.4847, 0.8262, 0.9181], ["Ga", 0.5269, 0.3235, 0.9481], ["Si", 0.6794, 0.6551, 0.9487], ["O", 0.9971, 0.7265, 0.7694], ["Ga", 0.6577, 0.0041, 0.6377], ["O", 0.9094, 0.9423, 0.7341], ["O", 0.6015, 0.7049, 0.7053], ["O", 0.0902, 0.0477, 0.8521], ["N", 0.1711, 0.8577, 0.961], ["O", 0.5688, 0.496, 0.9635], ["Ga", 0.0636, 0.7539, 0.6886], ["Ga", 0.6436, 0.5151, 0.8929], ["O", 0.4865, 0.6922, 0.8621], ["Ga", 0.186, 0.6907, 0.8337], ["Si", 0.3294, 0.9324, 0.6427], ["Ga", 0.4026, 0.3317, 0.6762], ["O", 0.4121, 0.5537, 0.9199], ["Ga", 0.0107, 0.8455, 0.9436], ["Ga", 0.5599, 0.209, 0.6565], ["O", 0.2002, 0.9115, 0.6222], ["N", 0.0745, 0.6579, 0.7192], ["O", 0.3947, 0.4992, 0.6753], ["O", 0.1208, 0.4309, 0.9201], ["O", 0.8428, 0.7818, 0.8288], ["O", 0.5764, 0.2468, 0.8598], ["O", 0.3, 0.5472, 0.7826], ["Ga", 0.6829, 0.7363, 0.8067], ["N", 0.361, 0.2826, 0.7752], ["O", 0.2772, 0.2379, 0.9115], ["Ga", 0.3235, 0.2964, 0.7387], ["O", 0.1805, 0.3513, 0.626], ["N", 0.4845, 0.9854, 0.6254], ["O", 0.3509, 0.6682, 0.7095], ["Ga", 0.0248, 0.0499, 0.7059], ["Si", 0.6685, 0.1486, 0.9506], ["Ga", 0.3715, 0.4266, 0.794], ["Ga", 0.9273, 0.8416, 0.7639], ["O", 0.5107, 0.5287, 0.6223], ["O", 0.1473, 0.3461, 0.874], ["Ga", 0.953, 0.1393, 0.9445], ["O", 0.3301, 0.0676, 0.8623], ["O", 0.2082, 0.2115, 0.6688], ["Ga", 0.3383, 0.9942, 0.9475], ["O", 0.1025, 0.6475, 0.9174], ["Si", 0.5072, 0.8244, 0.8438], ["O", 0.0457, 0.855, 0.9036], ["Ga", 0.8095, 0.1752, 0.6987], ["O", 0.5857, 0.3887, 0.6663], ["O", 0.0808, 0.306, 0.7873], ["O", 0.1366, 0.2872, 0.9614], ["N", 0.3684, 0.0722, 0.665], ["O", 0.528, 0.567, 0.8142], ["O", 0.6727, 0.1335, 0.918], ["Ga", 0.8411, 0.8473, 0.6381], ["O", 0.6709, 0.2916, 0.9631], ["O", 0.8161, 0.8738, 0.6752], ["N", 0.3694, 0.7792, 0.8226], ["O", 0.5697, 0.8767, 0.6708], ["O", 0.0083, 0.4902, 0.9629], ["O", 0.6841, 0.6589, 0.9158], ["Ga", 0.7168, 0.9172, 0.7525], ["N", 0.0791, 0.7464, 0.8542], ["N", 0.0893, 0.4458, 0.6744], ["N", 0.8301, 0.1641, 0.6232], ["O", 0.5225, 0.9574, 0.8625], ["Ga", 0.4352, 0.2167, 0.8873], ["O", 0.4735, 0.4257, 0.8746], ["O", 0.9335, 0.1156, 0.8298], ["Ga", 0.1182, 0.2308, 0.8446], ["O", 0.5188, 0.0196, 0.9638], ["Si", 0.44, 0.692, 0.9368], ["O", 0.2985, 0.6353, 0.625], ["Ga", 0.2044, 0.1701, 0.947], ["O", 0.5784, 0.3461, 0.9122], ["Ga", 0.9761, 0.9697, 0.8215], ["Ga", 0.1387, 0.5871, 0.6486], ["Ga", 0.7597, 0.3333, 0.8456], ["Ga", 0.4338, 0.5181, 0.8485], ["O", 0.6843, 0.168, 0.8229], ["Ga", 0.3994, 0.9438, 0.7515], ["Ga", 0.5227, 0.985, 0.9006], ["O", 0.3509, 0.2125, 0.6204], ["Si", 0.1335, 0.5593, 0.9405], ["Ga", 0.0223, 0.145, 0.7667], ["N", 0.8313, 0.6826, 0.6265], ["N", 0.7299, 0.2175, 0.6674], ["Si", 0.827, 0.3022, 0.637], ["O", 0.7985, 0.4796, 0.8228], ["N", 0.2355, 0.7813, 0.6641], ["O", 0.3817, 0.0399, 0.8029], ["N", 0.3626, 0.1741, 0.9626], ["Ga", 0.3545, 0.5092, 0.6361], ["O", 0.6939, 0.8656, 0.6225], ["O", 0.0541, 0.5178, 0.7658], ["Ga", 0.9802, 0.3143, 0.8926], ["O", 0.8779, 0.3179, 0.7225], ["Si", 0.6808, 0.8575, 0.6911], ["O", 0.4055, 0.4805, 0.7303], ["O", 0.2857, 0.3682, 0.8294], ["N", 0.7354, 0.7778, 0.7708], ["O", 0.1142, 0.9451, 0.695], ["O", 0.7018, 0.3388, 0.6246], ["O", 0.9533, 0.1434, 0.6846], ["Ga", 0.3871, 0.8166, 0.6888], ["Ga", 0.481, 0.0941, 0.8354], ["N", 0.2967, 0.6465, 0.9572], ["O", 0.8186, 0.588, 0.8774], ["Si", 0.0884, 0.6704, 0.7539], ["Si", 0.4347, 0.5868, 0.706], ["O", 0.5267, 0.8881, 0.7647], ["O", 0.0139, 0.0069, 0.6257], ["O", 0.3943, 0.2421, 0.7094], ["O", 0.3982, 0.0444, 0.9116], ["Si", 0.1241, 0.4662, 0.7888], ["Ga", 0.1499, 0.9386, 0.8703], ["Ga", 0.9951, 0.4764, 0.7042], ["N", 0.0632, 0.012, 0.7862], ["Ga", 0.0861, 0.2858, 0.6618], ["O", 0.2967, 0.0313, 0.7472], ["O", 0.6494, 0.8828, 0.8233], ["N", 0.8387, 0.7134, 0.9618], ["Ga", 0.9995, 0.6701, 0.8919], ["O", 0.8943, 0.3805, 0.8721], ["O", 0.8266, 0.0803, 0.7737], ["O", 0.7106, 0.9806, 0.7148]]}, "structure_after_r2scan": {"lattice_angstrom": [[9.567, 5.524, 0.0], [-9.567, 5.524, 0.0], [0.0, 0.0, 47.924]], "sites_fractional": [["Ga", 0.9974, 0.5022, 0.5828], ["Ga", 0.1672, 0.8436, 0.5832], ["Ga", 0.0, 0.0019, 0.5855], ["Ga", 0.1647, 0.3339, 0.5853], ["Ga", 0.329, 0.6646, 0.5859], ["Ga", 0.3379, 0.1759, 0.5842], ["Ga", 0.5052, 0.5063, 0.5848], ["Ga", 0.6663, 0.8379, 0.5848], ["Ga", 0.4943, 0.0008, 0.5864], ["Ga", 0.6737, 0.3366, 0.5855], ["Ga", 0.8302, 0.668, 0.5875], ["Ga", 0.8418, 0.1705, 0.5862], ["N", 0.167, 0.673, 0.5727], ["N", 0.3359, 0.0075, 0.5706], ["N", 0.1649, 0.1682, 0.5719], ["N", 0.3323, 0.5004, 0.5721], ["N", 0.4956, 0.8328, 0.5729], ["N", 0.509, 0.3402, 0.5721], ["N", 0.6684, 0.6735, 0.5714], ["N", 0.836, 0.0034, 0.5716], ["N", 0.6682, 0.1663, 0.5734], ["N", 0.8319, 0.5045, 0.5714], ["N", 0.9967, 0.8343, 0.5721], ["N", 0.0027, 0.3377, 0.5709], ["Ga", 0.1673, 0.6677, 0.5313], ["Ga", 0.3346, 0.0014, 0.5307], ["Ga", 0.1659, 0.1666, 0.5313], ["Ga", 0.3331, 0.4998, 0.5314], ["Ga", 0.4995, 0.8332, 0.5318], ["Ga", 0.5019, 0.3345, 0.5314], ["Ga", 0.6674, 0.6678, 0.5314], ["Ga", 0.8341, 0.0007, 0.5313], ["Ga", 0.6669, 0.1665, 0.5321], ["Ga", 0.8323, 0.501, 0.5311], ["Ga", 0.9984, 0.833, 0.5315], ["Ga", 0.0004, 0.3331, 0.5309], ["N", 0.0, 0.5, 0.5179], ["N", 0.1667, 0.8333, 0.5179], ["N", 0.0, 0.0, 0.5179], ["N", 0.1667, 0.3333, 0.5179], ["N", 0.3333, 0.6667, 0.5179], ["N", 0.3333, 0.1667, 0.5179], ["N", 0.5, 0.5, 0.5179], ["N", 0.6667, 0.8333, 0.5179], ["N", 0.5, 0.0, 0.5179], ["N", 0.6667, 0.3333, 0.5179], ["N", 0.8333, 0.6667, 0.5179], ["N", 0.8333, 0.1667, 0.5179], ["Ga", 0.0, 0.5, 0.4771], ["Ga", 0.1667, 0.8333, 0.4771], ["Ga", 0.0, 0.0, 0.4771], ["Ga", 0.1667, 0.3333, 0.4771], ["Ga", 0.3333, 0.6667, 0.4771], ["Ga", 0.3333, 0.1667, 0.4771], ["Ga", 0.5, 0.5, 0.4771], ["Ga", 0.6667, 0.8333, 0.4771], ["Ga", 0.5, 0.0, 0.4771], ["Ga", 0.6667, 0.3333, 0.4771], ["Ga", 0.8333, 0.6667, 0.4771], ["Ga", 0.8333, 0.1667, 0.4771], ["N", 0.1667, 0.6667, 0.4637], ["N", 0.3333, 1.0, 0.4637], ["N", 0.1667, 0.1667, 0.4637], ["N", 0.3333, 0.5, 0.4637], ["N", 0.5, 0.8333, 0.4637], ["N", 0.5, 0.3333, 0.4637], ["N", 0.6667, 0.6667, 0.4637], ["N", 0.8333, 1.0, 0.4637], ["N", 0.6667, 0.1667, 0.4637], ["N", 0.8333, 0.5, 0.4637], ["N", 0.0, 0.8333, 0.4637], ["N", 1.0, 0.3333, 0.4637], ["Ga", 0.1667, 0.6667, 0.4229], ["Ga", 0.3333, 1.0, 0.4229], ["Ga", 0.1667, 0.1667, 0.4229], ["Ga", 0.3333, 0.5, 0.4229], ["Ga", 0.5, 0.8333, 0.4229], ["Ga", 0.5, 0.3333, 0.4229], ["Ga", 0.6667, 0.6667, 0.4229], ["Ga", 0.8333, 1.0, 0.4229], ["Ga", 0.6667, 0.1667, 0.4229], ["Ga", 0.8333, 0.5, 0.4229], ["Ga", 0.0, 0.8333, 0.4229], ["Ga", 1.0, 0.3333, 0.4229], ["N", 0.0, 0.5, 0.4095], ["N", 0.1667, 0.8333, 0.4095], ["N", 0.0, 0.0, 0.4095], ["N", 0.1667, 0.3333, 0.4095], ["N", 0.3333, 0.6667, 0.4095], ["N", 0.3333, 0.1667, 0.4095], ["N", 0.5, 0.5, 0.4095], ["N", 0.6667, 0.8333, 0.4095], ["N", 0.5, 0.0, 0.4095], ["N", 0.6667, 0.3333, 0.4095], ["N", 0.8333, 0.6667, 0.4095], ["N", 0.8333, 0.1667, 0.4095], ["Ga", 0.0, 0.5, 0.3687], ["Ga", 0.1667, 0.8333, 0.3687], ["Ga", 0.0, 0.0, 0.3687], ["Ga", 0.1667, 0.3333, 0.3687], ["Ga", 0.3333, 0.6667, 0.3687], ["Ga", 0.3333, 0.1667, 0.3687], ["Ga", 0.5, 0.5, 0.3687], ["Ga", 0.6667, 0.8333, 0.3687], ["Ga", 0.5, 0.0, 0.3687], ["Ga", 0.6667, 0.3333, 0.3687], ["Ga", 0.8333, 0.6667, 0.3687], ["Ga", 0.8333, 0.1667, 0.3687], ["N", 0.1667, 0.6667, 0.3553], ["N", 0.3333, 1.0, 0.3553], ["N", 0.1667, 0.1667, 0.3553], ["N", 0.3333, 0.5, 0.3553], ["N", 0.5, 0.8333, 0.3553], ["N", 0.5, 0.3333, 0.3553], ["N", 0.6667, 0.6667, 0.3553], ["N", 0.8333, 1.0, 0.3553], ["N", 0.6667, 0.1667, 0.3553], ["N", 0.8333, 0.5, 0.3553], ["N", 0.0, 0.8333, 0.3553], ["N", 1.0, 0.3333, 0.3553], ["H", 0.3333, 1.0, 0.334], ["H", 0.1667, 0.1667, 0.334], ["H", 0.3333, 0.5, 0.334], ["H", 0.5, 0.8333, 0.334], ["H", 0.6667, 0.6667, 0.334], ["H", 0.6667, 0.1667, 0.334], ["H", 0.8333, 0.5, 0.334], ["H", 0.0, 0.8333, 0.334], ["H", 1.0, 0.3333, 0.334], ["Ga", 0.0012, 0.4985, 1.0], ["Ga", 0.1644, 0.8326, 0.999], ["Ga", 0.0028, 0.9966, 0.997], ["Ga", 0.163, 0.3272, 0.9992], ["Ga", 0.3218, 0.6614, 0.9963], ["Ga", 0.3359, 0.1639, 0.002], ["Ga", 0.5038, 0.4974, 0.0019], ["Ga", 0.6572, 0.822, 0.0001], ["Ga", 0.4995, 0.997, 0.0033], ["Ga", 0.6717, 0.3305, 0.0025], ["Ga", 0.8383, 0.6717, 0.9994], ["Ga", 0.8323, 0.1625, 0.0035], ["N", 0.1648, 0.6656, 0.0136], ["N", 0.3344, 0.9971, 0.0146], ["N", 0.1667, 0.1632, 0.0135], ["N", 0.3329, 0.4971, 0.0112], ["N", 0.4939, 0.8256, 0.0124], ["N", 0.5045, 0.3318, 0.0144], ["N", 0.6666, 0.6647, 0.0143], ["N", 0.8298, 0.991, 0.0117], ["N", 0.6672, 0.1634, 0.0155], ["N", 0.8348, 0.5008, 0.0128], ["N", 0.0013, 0.8353, 0.0141], ["N", 0.9994, 0.3297, 0.0139], ["Ga", 0.167, 0.6674, 0.0537], ["Ga", 0.3323, 0.9989, 0.0547], ["Ga", 0.1658, 0.1658, 0.0539], ["Ga", 0.3327, 0.4999, 0.0531], ["Ga", 0.4985, 0.831, 0.0539], ["Ga", 0.5003, 0.333, 0.0549], ["Ga", 0.6675, 0.6668, 0.0546], ["Ga", 0.8336, 0.9975, 0.0536], ["Ga", 0.6665, 0.1664, 0.0556], ["Ga", 0.8345, 0.5014, 0.0539], ["Ga", 0.0007, 0.8343, 0.0539], ["Ga", 0.0009, 0.3339, 0.0544], ["N", 0.0, 0.5, 0.0675], ["N", 0.1667, 0.8333, 0.0675], ["N", 0.0, 0.0, 0.0675], ["N", 0.1667, 0.3333, 0.0675], ["N", 0.3333, 0.6667, 0.0675], ["N", 0.3333, 0.1667, 0.0675], ["N", 0.5, 0.5, 0.0675], ["N", 0.6667, 0.8333, 0.0675], ["N", 0.5, 0.0, 0.0675], ["N", 0.6667, 0.3333, 0.0675], ["N", 0.8333, 0.6667, 0.0675], ["N", 0.8333, 0.1667, 0.0675], ["Ga", 0.0, 0.5, 0.1084], ["Ga", 0.1667, 0.8333, 0.1084], ["Ga", 0.0, 0.0, 0.1084], ["Ga", 0.1667, 0.3333, 0.1084], ["Ga", 0.3333, 0.6667, 0.1084], ["Ga", 0.3333, 0.1667, 0.1084], ["Ga", 0.5, 0.5, 0.1084], ["Ga", 0.6667, 0.8333, 0.1084], ["Ga", 0.5, 0.0, 0.1084], ["Ga", 0.6667, 0.3333, 0.1084], ["Ga", 0.8333, 0.6667, 0.1084], ["Ga", 0.8333, 0.1667, 0.1084], ["N", 0.1667, 0.6667, 0.1217], ["N", 0.3333, 1.0, 0.1217], ["N", 0.1667, 0.1667, 0.1217], ["N", 0.3333, 0.5, 0.1217], ["N", 0.5, 0.8333, 0.1217], ["N", 0.5, 0.3333, 0.1217], ["N", 0.6667, 0.6667, 0.1217], ["N", 0.8333, 1.0, 0.1217], ["N", 0.6667, 0.1667, 0.1217], ["N", 0.8333, 0.5, 0.1217], ["N", 0.0, 0.8333, 0.1217], ["N", 1.0, 0.3333, 0.1217], ["Ga", 0.1667, 0.6667, 0.1626], ["Ga", 0.3333, 1.0, 0.1626], ["Ga", 0.1667, 0.1667, 0.1626], ["Ga", 0.3333, 0.5, 0.1626], ["Ga", 0.5, 0.8333, 0.1626], ["Ga", 0.5, 0.3333, 0.1626], ["Ga", 0.6667, 0.6667, 0.1626], ["Ga", 0.8333, 1.0, 0.1626], ["Ga", 0.6667, 0.1667, 0.1626], ["Ga", 0.8333, 0.5, 0.1626], ["Ga", 0.0, 0.8333, 0.1626], ["Ga", 1.0, 0.3333, 0.1626], ["N", 0.0, 0.5, 0.1759], ["N", 0.1667, 0.8333, 0.1759], ["N", 0.0, 0.0, 0.1759], ["N", 0.1667, 0.3333, 0.1759], ["N", 0.3333, 0.6667, 0.1759], ["N", 0.3333, 0.1667, 0.1759], ["N", 0.5, 0.5, 0.1759], ["N", 0.6667, 0.8333, 0.1759], ["N", 0.5, 0.0, 0.1759], ["N", 0.6667, 0.3333, 0.1759], ["N", 0.8333, 0.6667, 0.1759], ["N", 0.8333, 0.1667, 0.1759], ["Ga", 0.0, 0.5, 0.2168], ["Ga", 0.1667, 0.8333, 0.2168], ["Ga", 0.0, 0.0, 0.2168], ["Ga", 0.1667, 0.3333, 0.2168], ["Ga", 0.3333, 0.6667, 0.2168], ["Ga", 0.3333, 0.1667, 0.2168], ["Ga", 0.5, 0.5, 0.2168], ["Ga", 0.6667, 0.8333, 0.2168], ["Ga", 0.5, 0.0, 0.2168], ["Ga", 0.6667, 0.3333, 0.2168], ["Ga", 0.8333, 0.6667, 0.2168], ["Ga", 0.8333, 0.1667, 0.2168], ["N", 0.1667, 0.6667, 0.2301], ["N", 0.3333, 1.0, 0.2301], ["N", 0.1667, 0.1667, 0.2301], ["N", 0.3333, 0.5, 0.2301], ["N", 0.5, 0.8333, 0.2301], ["N", 0.5, 0.3333, 0.2301], ["N", 0.6667, 0.6667, 0.2301], ["N", 0.8333, 1.0, 0.2301], ["N", 0.6667, 0.1667, 0.2301], ["N", 0.8333, 0.5, 0.2301], ["N", 0.0, 0.8333, 0.2301], ["N", 1.0, 0.3333, 0.2301], ["H", 0.3333, 1.0, 0.2514], ["H", 0.1667, 0.1667, 0.2514], ["H", 0.3333, 0.5, 0.2514], ["H", 0.5, 0.8333, 0.2514], ["H", 0.6667, 0.6667, 0.2514], ["H", 0.6667, 0.1667, 0.2514], ["H", 0.8333, 0.5, 0.2514], ["H", 0.0, 0.8333, 0.2514], ["H", 1.0, 0.3333, 0.2514], ["O", 0.9257, 0.1597, 0.9085], ["Ga", 0.7269, 0.5148, 0.6486], ["Ga", 0.8624, 0.6374, 0.8399], ["Ga", 0.1881, 0.0711, 0.6406], ["O", 0.5862, 0.738, 0.9601], ["O", 0.3903, 0.9329, 0.7114], ["O", 0.0793, 0.4998, 0.8179], ["Ga", 0.2539, 0.0779, 0.7838], ["Ga", 0.3589, 0.7226, 0.7849], ["O", 0.1094, 0.1834, 0.7323], ["O", 0.2284, 0.7469, 0.7633], ["O", 0.8, 0.1448, 0.9642], ["O", 0.9734, 0.4843, 0.6208], ["O", 0.8709, 0.5645, 0.6755], ["Ga", 0.7558, 0.0754, 0.8111], ["Ga", 0.2778, 0.403, 0.9029], ["Ga", 0.287, 0.0266, 0.7048], ["N", 0.0157, 0.0185, 0.9561], ["O", 0.4877, 0.8232, 0.9173], ["Ga", 0.5248, 0.3266, 0.9484], ["Si", 0.6771, 0.6572, 0.949], ["O", 0.973, 0.7083, 0.7656], ["Ga", 0.6571, 0.0146, 0.6406], ["O", 0.8944, 0.941, 0.7353], ["O", 0.5752, 0.6849, 0.7053], ["O", 0.0753, 0.0384, 0.8515], ["N", 0.1666, 0.86, 0.9609], ["O", 0.5696, 0.4987, 0.9642], ["Ga", 0.0375, 0.7345, 0.6879], ["Ga", 0.6212, 0.5173, 0.893], ["O", 0.4625, 0.6857, 0.8616], ["Ga", 0.1598, 0.673, 0.833], ["Si", 0.312, 0.9161, 0.6424], ["Ga", 0.3721, 0.3039, 0.675], ["O", 0.4118, 0.5486, 0.9232], ["Ga", 0.0067, 0.8447, 0.9427], ["Ga", 0.5346, 0.1832, 0.6548], ["O", 0.1898, 0.8991, 0.6206], ["N", 0.0515, 0.631, 0.7168], ["O", 0.3714, 0.4749, 0.6747], ["O", 0.1335, 0.4438, 0.9186], ["O", 0.821, 0.7744, 0.8286], ["O", 0.5601, 0.2471, 0.8613], ["O", 0.2758, 0.5287, 0.7813], ["Ga", 0.6617, 0.7293, 0.8063], ["N", 0.3439, 0.2675, 0.7748], ["O", 0.268, 0.2308, 0.9107], ["Ga", 0.3035, 0.2785, 0.7385], ["O", 0.1704, 0.3441, 0.6247], ["N", 0.478, 0.991, 0.6264], ["O", 0.3162, 0.6349, 0.706], ["Ga", 0.0061, 0.0403, 0.7054], ["Si", 0.6645, 0.1483, 0.9501], ["Ga", 0.3526, 0.4124, 0.793], ["Ga", 0.9071, 0.828, 0.7637], ["O", 0.5057, 0.5256, 0.6224], ["O", 0.1426, 0.3449, 0.8733], ["Ga", 0.951, 0.1426, 0.944], ["O", 0.3138, 0.0591, 0.8639], ["O", 0.1747, 0.1909, 0.6672], ["Ga", 0.3354, 0.996, 0.9483], ["O", 0.084, 0.6412, 0.918], ["Si", 0.483, 0.8167, 0.8429], ["O", 0.0292, 0.8443, 0.9031], ["Ga", 0.7787, 0.1503, 0.6987], ["O", 0.5552, 0.3609, 0.6638], ["O", 0.0578, 0.2871, 0.786], ["O", 0.1338, 0.2888, 0.9613], ["N", 0.338, 0.0505, 0.6647], ["O", 0.5062, 0.5592, 0.8135], ["O", 0.6648, 0.1315, 0.9175], ["Ga", 0.8248, 0.8377, 0.6386], ["O", 0.668, 0.292, 0.9626], ["O", 0.7914, 0.8536, 0.6757], ["N", 0.3435, 0.764, 0.8218], ["O", 0.5447, 0.8547, 0.6704], ["O", 0.0093, 0.4842, 0.9628], ["O", 0.6801, 0.6644, 0.9162], ["Ga", 0.6933, 0.9031, 0.7531], ["N", 0.0581, 0.7348, 0.8539], ["N", 0.9963, 0.398, 0.6658], ["N", 0.8581, 0.1835, 0.6255], ["O", 0.4998, 0.9494, 0.8621], ["Ga", 0.4179, 0.2033, 0.8896], ["O", 0.4451, 0.4329, 0.8763], ["O", 0.9168, 0.1074, 0.83], ["Ga", 0.1019, 0.2205, 0.8447], ["O", 0.516, 0.0204, 0.9639], ["Si", 0.4391, 0.6924, 0.9373], ["O", 0.2921, 0.6249, 0.6252], ["Ga", 0.2008, 0.1717, 0.9467], ["O", 0.563, 0.3489, 0.9121], ["Ga", 0.9579, 0.9612, 0.8214], ["Ga", 0.1217, 0.5727, 0.6461], ["Ga", 0.7467, 0.3321, 0.8478], ["Ga", 0.4073, 0.5129, 0.8469], ["O", 0.672, 0.1652, 0.8255], ["Ga", 0.3737, 0.9188, 0.7498], ["Ga", 0.5157, 0.98, 0.9003], ["O", 0.339, 0.2029, 0.6212], ["Si", 0.1324, 0.5617, 0.94], ["Ga", 0.9997, 0.1245, 0.7656], ["N", 0.8156, 0.6745, 0.6264], ["N", 0.6998, 0.1783, 0.6652], ["Si", 0.8483, 0.3216, 0.6408], ["O", 0.7822, 0.4725, 0.8236], ["N", 0.2121, 0.7606, 0.6627], ["O", 0.3615, 0.0313, 0.8055], ["N", 0.3597, 0.177, 0.9625], ["Ga", 0.3439, 0.4944, 0.6359], ["O", 0.6921, 0.8786, 0.6229], ["O", 0.0274, 0.4956, 0.7644], ["Ga", 0.9858, 0.3287, 0.893], ["O", 0.8332, 0.2979, 0.7208], ["Si", 0.6548, 0.8372, 0.6911], ["O", 0.3854, 0.4621, 0.73], ["O", 0.2671, 0.3556, 0.8283], ["N", 0.7146, 0.7635, 0.7704], ["O", 0.0872, 0.924, 0.6954], ["O", 0.7153, 0.3475, 0.6263], ["O", 0.9255, 0.1243, 0.6843], ["Ga", 0.3618, 0.7915, 0.6876], ["Ga", 0.4655, 0.0919, 0.837], ["N", 0.2954, 0.655, 0.957], ["O", 0.7951, 0.582, 0.8773], ["Si", 0.0628, 0.6465, 0.7516], ["Si", 0.4107, 0.5637, 0.7052], ["O", 0.5005, 0.8665, 0.7637], ["O", 0.0018, 0.9968, 0.6258], ["O", 0.3653, 0.2192, 0.7084], ["O", 0.3932, 0.0405, 0.9124], ["Si", 0.0999, 0.4467, 0.7875], ["Ga", 0.1325, 0.9274, 0.8698], ["Ga", 0.9387, 0.4539, 0.7007], ["N", 0.0442, 0.9961, 0.7861], ["Ga", 0.0295, 0.2374, 0.6533], ["O", 0.2793, 0.0145, 0.7476], ["O", 0.6259, 0.8754, 0.8226], ["N", 0.837, 0.7139, 0.9617], ["Ga", 0.9785, 0.655, 0.8914], ["O", 0.8905, 0.3927, 0.8739], ["O", 0.8028, 0.0665, 0.7742], ["O", 0.6839, 0.9591, 0.715]]}, "definitions": "The barrier for holes is the channel's valence edge less the insulator's, and that for electrons is the insulator's conduction edge less the channel's. By our own rule, the glass's valence edge passes over one filled level for every 20 anions, which in oxides usually puts it 0.2 to 0.7 eV under the highest, and with nitrogen can put it further. Its conduction edge passes over up to as many empty levels that are spread over fewer than ten atoms.", "run_times": ["r²SCAN and HSE06 on the channel's crystal (4 atoms): 11 s on 16 vCPUs (Intel Xeon).", "melt, quench and vibrations of the glass with PET-MAD, 6 runs (125 atoms): 1,916 to 2,799 s each on 4 vCPUs (AMD EPYC).", "r²SCAN relaxation of the glass in the DFT code, 6 runs (125 atoms): 270 to 774 s each on 16 vCPUs (AMD EPYC, Intel Xeon).", "levels of the glass in the DFT code, once with HSE06 and twice with dielectric-dependent PBE0, 6 runs (125 atoms): 382 to 780 s each on 16 vCPUs (AMD EPYC).", "melt and quench of the insulator on the channel with PET-MAD, 10 runs (311 atoms): 1,179 to 1,653 s each on 16 vCPUs (AMD EPYC).", "r²SCAN relaxation of the stack in the DFT code, 10 runs (401 atoms): 376 to 906 s each on 16 vCPUs (AMD EPYC, Intel Xeon)."]}